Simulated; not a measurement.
{"formula": "Ge4SeS3", "space_group": "P-1", "property": "point defect", "of": {"defect": "N on S's site", "site": ["S", "2i", 0.2077, 0.6945, 0.1495]}, "method": {"name": "HSE06 supercell at one k-point, with the atoms relaxed from where r²SCAN+rVV10 left them after a search in PBEsol, and corrected for its size, with r²SCAN+rVV10's changes of energy in a larger supercell of 144 atoms", "program": "VASP 6.6.1, with our DFT code for the band gap and the permittivities, and pydefect 0.10.1 for the correction", "known_error": "Only two deep acceptors' levels were checked, which were 0.06 and 0.13 eV deeper than measured; it binds localised holes less deeply than our study in r²SCAN, by up to 2 eV in the widest gaps; those tests had no larger supercell and no relaxation in the hybrid."}, "notes": ["Charges from +1 to −1 were calculated, in a supercell of 64 atoms whose images lie 11.5 Å apart. There, at one mean-value k-point, away from Γ, VASP relaxed 44 defect structures with PBEsol, and then, with r²SCAN+rVV10, the best at each charge that the defect held. A relaxation stops, often at its first step in the second functional, once it is predicted to gain under 4 meV more in the first or 8 meV in the second, and that gain is counted. One that runs out of steps may have up to 50 meV left. The size correction (after Kumagai and Oba) uses a static permittivity of 17 to 21 by axis. Each of three sites of S had its own search through the charges. The numbers here are for the site S2, on which the defect costs least in r²SCAN+rVV10, to within 0.05 eV, at a charge of 0.", "Only the nearest neighbours are listed, so longer bonds may be left out. An element's sites are numbered in the order in which the structure lists them.", "The remaining notes are on the crystal's structure and ground state.", "The gap in r²SCAN+rVV10 is typically 20 to 30% too narrow, by our tests."], "caution": "Some of these results are doubtful; see the notes after them.", "values": {"host_band_gap_eV": 1.64, "stable_charges": [0, -1], "further_charges_may_be_stable": true, "transition_levels": [{"charges": "0/-1", "above_valence_band_eV": 0.19, "below_conduction_band_eV": 1.45}], "capture_of_a_carrier": {"charge_before": 0, "captures": "electron", "zero_phonon_line_eV": 1.45, "relaxation_energy_eV": 0.45, "mean_phonon_energy_meV": 40, "huang_rhys_factor": 11.3, "classical_barrier_to_nonradiative_capture_eV": 0.55, "emission_peak_if_radiative_eV": 1.0, "emission_width_at_300_K_eV": 0.39}}, "structure": {"cell": {"a": 5.772, "b": 5.772, "c": 11.264, "alpha": 101.97, "beta": 101.65, "gamma": 101.43}, "sites": [["Ge", "2i", 0.114, 0.2517, 0.117], ["Ge", "2i", 0.2436, 0.624, 0.6295], ["Ge", "2i", 0.2426, 0.8628, 0.3712], ["Ge", "2i", 0.3783, 0.2492, 0.8776], ["Se", "2i", 0.2989, 0.2984, 0.3498], ["S", "2i", 0.194, 0.2135, 0.6569], ["S", "2i", 0.2077, 0.6945, 0.1495], ["S", "2i", 0.2967, 0.8087, 0.8512]], "relaxed_in": "r²SCAN+rVV10", "starting_structure": "an ordered model of a disordered alloy, made by putting other elements into a structure from the Materials Project or the Crystallography Open Database and relaxing it with the learned potential PET-OMat"}, "ground_state": {"method": "r²SCAN+rVV10", "program": "our DFT code", "energy_above_hull_meV_per_atom": 27, "magnetic_order": "none"}, "notes_on_the_results": {"notes": ["VASP then relaxed the perfect cell and four of the defect's structures in HSE06, on the same lattice but without dispersion forces. The perfect cell's atoms moved by up to 0.01 Å, which gained 0.02 eV, and the defect's structures were given the same moves beforehand. The valence-band top is the perfect cell's highest level, moved by r²SCAN's step from its k-point to the true top. The gap of 1.64 eV is HSE06's by our DFT code on r²SCAN's structure, plus the 0.01 eV by which relaxing widened it at the cell's k-point.", "A carrier is widely spread in the hybrid. In so small a cell its exchange with itself and the size correction then make its level too deep, so that isn't settled.", "A charge of +1 isn't counted, since its last carriers are probably the band's own, which only so small a cell holds near the defect.", "With r²SCAN+rVV10, VASP also relaxed the states that are stable or nearly so in a larger supercell, of 144 atoms whose images lie 15.3 Å apart, and corrected them likewise. That changed their energies by −0.07 eV at +1, −0.02 eV at 0 and 0.00 eV at −1. HSE06 wasn't run in that cell, and its energies at those charges are given the same changes.", "As the Fermi level rises through the gap, the defect's charge seems to go from +1 to 0, then −1. (+1/0) isn't settled, and came out 0.05 eV above the valence-band top and 1.59 eV below the conduction-band bottom. (0/−1) lies 0.19 eV above the valence-band top and 1.45 eV below the conduction-band bottom.", "Counting from the valence-band top, the study from r²SCAN+rVV10's energies, in HSE06's gap of 1.63 eV on r²SCAN's structure, has (0/−1) at 0.22 eV. That study's energy at a charge of 0 isn't plain r²SCAN's, whose self-interaction tends to spread a carrier. The trapped hole's energy is taken from its orbital, as calculated in the same structure without that carrier.", "At a charge of −1, it has 3 Ge at 1.93 Å, where S had 3 Ge at 2.43 Å, and lies 0.4 Å off the site. At a charge of 0, with one unpaired electron and 48% of the atoms' spin on one Ge and one N, it has 3 Ge at 1.87 to 1.97 Å, where S had 3 Ge at 2.43 Å, and lies 0.4 Å off the site. At a charge of +1, it has 3 Ge at 1.93 Å, where S had 3 Ge at 2.43 Å, and lies 0.5 Å off the site.", "The defect's own relaxation in HSE06 gained 0.00 eV at +1, 0.02 eV at 0 and 0.01 eV at −1. At a charge of +1 a carrier has a wide orbital, which in so small a cell gains up to 0.09 eV too much by exchange with itself, so it may be bound that much less.", "At a charge of 0 the defect can capture an electron from the conduction-band bottom, which frees 1.45 eV. The atoms then move, by 3.0 amu^½ Å in mass-weighted distance, and give 0.45 eV to phonons, so the emission peaks at 1.00 eV. Of that relaxation, 0.07 eV is the correction for the cell's size, mostly for the ions' polarisation beyond it. The motion and its forces are only those within the cell. By the forces that set off that motion, the phonons' mean energy is 40 meV, and so the Huang–Rhys factor is 11. That makes the band 0.32 eV wide at half its height in the cold, and 0.39 eV at 300 K. The two states' parabolas cross 0.55 eV up, which is the classical barrier to capture without light. Any error in HSE06's gap passes into these energies. Stiff modes rule the phonons' mean energy, so the Huang–Rhys factor is a lower bound. In our one test, HSE06 put the emission of C in GaN 0.6 eV too low.", "The levels on the other sites are only for information, and are from r²SCAN+rVV10's energies in the first supercell, counted from HSE06's valence-band top. On S1 it costs 0.03 eV less in mid-gap, and has (0/−1) at 0.06 eV. On S3 it costs as much in mid-gap, and has (0/−1) at 0.23 eV.", "No starting structure put a second hole into the first one's distortion, so a state with two may lie lower than any here, which would deepen its level or add one."]}, "run_times": {"this_property": ["Our DFT code, r²SCAN single point, 2 runs (16 atoms): 17 s (32 k-points) and 72 s (120 k-points) on 4 vCPUs (Intel Xeon).", "Our DFT code, r²SCAN single point with band energies (16 atoms, 32 k-points, bands at 139 k-points): 3 s on one H100 GPU.", "Our DFT code, r²SCAN single point with band energies, 3 runs (16 atoms): from 23 s (32 k-points, bands at 15 k-points) to 30 s (64 k-points, bands at 4 k-points) on 4 vCPUs (Intel Xeon), summing to 81 s.", "Our DFT code, HSE06 single point with band energies (16 atoms, 60 k-points, bands at 6 k-points): 4.5 min on 32 vCPUs (AMD EPYC).", "Our DFT code, r²SCAN DFPT Γ-point phonons, permittivity and Born charges with their ground state (16 atoms, 84 k-points, further k-points of its own for the field's response): 2.9 min on 16 vCPUs (AMD EPYC).", "pydefect, finite-size charge corrections, 64 runs: 2 to 4 s each on 4 vCPUs, summing to 2.4 min.", "Its runs, timed or not, include those on the perfect crystal, and the semilocal search for the defect's structures."]}}